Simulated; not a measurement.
{"formula": "Na2YMoO4(PO4)", "space_group": "Ibca", "property": "band gap", "method": {"name": "HSE06, without phonons or spin–orbit coupling, but for the values that name the coupling", "program": "dft"}, "notes": ["Coordinates of k are in the reciprocal axes of the conventional cell."], "structure": {"cell": {"a": 6.89, "b": 12.099, "c": 17.914}, "sites": [["Na", "16f", 0.0089, 0.0515, 0.154], ["Y", "8d", 0.25, 0.3212, 0], ["Mo", "8e", 0, 0.25, 0.3212], ["P", "8d", 0.25, 0.0684, 0], ["O", "16f", 0.0377, 0.1302, 0.7679], ["O", "16f", 0.075, 0.1474, 0.0075], ["O", "16f", 0.2088, 0.2276, 0.378], ["O", "16f", 0.2384, 0.0072, 0.5686]], "relaxed_in": "r²SCAN", "starting_structure": "a calculated one from the Materials Project"}, "values": {"band_gap_eV": 5.76, "gap_type": "direct", "valence_top_at": "zone-boundary point k = (0, 0, 1)", "conduction_bottom_at": "zone-boundary point k = (0, 0, 1)", "least_direct_gap_eV": 5.76, "band_gap_with_spin_orbit_eV": 5.76}, "ground_state": {"method": "r²SCAN", "program": "dft", "energy_above_hull_meV_per_atom": 22, "band_gap_eV": 4.64, "magnetic_order": "none"}, "notes_on_the_results": {"notes": ["Spin–orbit coupling doesn't change the gap in r²SCAN on this structure, and so is taken not to change HSE06's."], "on_the_method": {"known_error": "In our tests on 35 oxides of early transition metals to which it gave over 4 eV, HSE06's gap was always wider than the measured one, mostly an edge of absorption, by 1.0 eV on average."}}, "run_times": {"this_property": ["HSE06 single point with band energies (52 atoms, 16 k-points, bands at 4 k-points): 56 s on 32 vCPUs (AMD EPYC).", "r²SCAN+SOC single point with band energies (52 atoms, 16 k-points, with a search for the band edges over many further k-points): 57 s on 16 vCPUs (AMD EPYC).", "Together these used 45 vCPU-minutes.", "Of these, the runs added for a study of the band edges with spin–orbit coupling (methods run: r²SCAN+SOC) used 15 vCPU-minutes.", "A calculation may also rest on runs that weren't added for it."]}}